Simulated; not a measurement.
{"formula": "BaB4Se7", "space_group": "Pmn2_1", "property": "orbital make-up of the electronic states", "method": {"name": "r²SCAN, with Löwdin's projections of the states", "program": "our DFT code", "known_error": "In our tests on 61 crystals, our DFT code and VASP agreed within 0.05 eV on a centre and 1 point on a share nine times in ten, but another choice of orbitals often changes a share by 10 to 60% of itself, and typically moves a centre by 0.1 eV, or by 0.3 for an early metal's d and 0.7 for a metal's p."}, "notes": ["Our DFT code projects the states on free atoms' orbitals, made orthogonal by Löwdin's method, and our own script averages over energy, so counts and shares are approximate.", "A shell's centre is the mean energy of the middle 80% of its filled states, over all its element's atoms, and its marks are the means around their 10% and 90% points. Its count includes its share of the bonds, so a formally empty shell has one too.", "Energies are from the valence-band top, and states are counted down to −17 eV. A shell may have gaps between its marks, so its centre is a mean and needn't be a level. Weight in a distant band can pull a mark far out, and the centre too.", "The shares of the highest filled and the lowest empty state are means over any states that are degenerate with them. Those within 0.3 eV can differ, since a flatter band nearby can outweigh that state.", "The empty d shell of Ba is projected on for the shares, and not for the counts.", "The d shell of Ba is wide enough to take in part of the neighbours' states, so its weight in the filled states can be too high.", "These states are calculated without spin–orbit coupling, which would split Ba 5p and Se 4p.", "The remaining notes are on the crystal's structure and ground state.", "The gap in r²SCAN is typically 20 to 30% too narrow, by our tests."], "caution": "Some of these results are doubtful; see the notes after them.", "structure": {"cell": {"a": 14.147, "b": 5.915, "c": 5.705}, "sites": [["Ba", "2a", 0, 0.1944, 0], ["B", "4b", 0.1241, 0.6718, 0.3965], ["B", "4b", 0.248, 0.1753, 0.4169], ["Se", "2a", 0, 0.8192, 0.5163], ["Se", "4b", 0.1251, 0.3377, 0.495], ["Se", "4b", 0.1255, 0.7111, 0.0368], ["Se", "4b", 0.2414, 0.84, 0.5375]], "relaxed_in": "r²SCAN", "starting_structure": "a calculated one from the Alexandria database"}, "values": {"filled_shells": {"Ba 5p": {"electrons_per_atom": 6.0, "centre_eV": -12.64, "lower_mark_eV": -13.3, "upper_mark_eV": -12.4}, "B 2p": {"electrons_per_atom": 2.4, "centre_eV": null, "lower_mark_eV": null, "upper_mark_eV": -1.9}, "Se 4p": {"electrons_per_atom": 4.3, "centre_eV": -2.99, "lower_mark_eV": -7.0, "upper_mark_eV": -0.5}}, "shares_within_0.3_eV_of_the_valence_band_top_percent": {"Se 4p": 89, "B 2p": 4, "Ba 5d": 3, "the rest": 4}, "shares_within_0.3_eV_of_the_conduction_band_bottom_percent": {"B 2p": 22, "Se 4p": 20, "Ba 5d": 18, "the rest": 40}, "shares_of_the_highest_filled_state_percent": {"Se 4p": 92, "B 2p": 5, "the rest": 3}, "shares_of_the_lowest_empty_state_percent": {"Ba 5d": 29, "B 2p": 25, "Se 4p": 13, "the rest": 33}}, "ground_state": {"method": "r²SCAN", "program": "our DFT code", "energy_above_hull_meV_per_atom": 21, "magnetic_order": "none"}, "notes_on_the_results": {"notes": ["Part of B 2p lies far down, among the s bands, which pull its lower mark down to −13.6 eV, and can pull its centre too, which comes out at −5.92 eV, so neither is given as a value.", "The highest energy at which Ba 5p holds most of the states is −12.24 eV, and the next band begins 3.35 eV above that.", "The rest of the states lies in shells that aren't named, such as most elements' outer s, or in no orbital, as between the atoms. At the conduction-band bottom it is so large that the named shells are a poor description. Most metals' empty p shells aren't projected on, so their neighbours' counts and shares take in part of that weight."]}, "run_times": {"this_property": ["Our DFT code, r²SCAN single point with density of states, 2 runs (24 atoms, 75 k-points, 400-point k-mesh for the density of states): 2.0 to 2.1 min each on 16 vCPUs (AMD EPYC).", "Of these, the runs added for the analysis of the shells (methods run: r²SCAN) used 34 vCPU-minutes.", "Of these, the runs added for the analysis of the band edges (methods run: r²SCAN) used 32 vCPU-minutes.", "A calculation may also rest on runs that weren't added for it."]}}